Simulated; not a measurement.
{"formula": "C12H14N10O", "space_group": "P-1", "property": "relaxed structure and formation energy", "method": {"name": "r²SCAN+rVV10", "program": "dft", "known_error": "On molecular and organic crystals with hydrogen in our tests, none with a Hubbard U, it put 14 formation energies 0.1 eV per atom below their measured enthalpies, and made volumes 5% too small, on average. Its competing phases and elements may have used any of our builds. Put on one zero, their energies agreed within 0.13 meV per atom in nine of ten, but about one magnetic run in fifty ended in another state."}, "notes": ["The hull is built from a list of measured and predicted phases of these elements, in the same method. Most of those were relaxed by a learned potential and then loosely by DFT, which in a few left the potential's cell as it was.", "The formation energy leaves out zero-point energy, which matters with so much hydrogen, and in our tests those of compounds rich in N–H bonds lay 0.06 to 0.19 eV per atom below their measured enthalpies.", "The cohesive energy is relative to free atoms, and not to free molecules.", "An organic compound can lie far above the hull and still keep, since its bonds change only over high barriers.", "The groups are judged by their atoms' distances, and leave out bonds to metals.", "A label such as C1 counts that element's sites, in the structure's order.", "The formation energy is relative to graphite, H₂ molecules, O₂ molecules and N₂ molecules.", "Our list of phases has no other structure of this formula, so none was compared.", "In a crystal of molecules, the gap in r²SCAN+rVV10 was typically 35 to 45% narrower than by G₀W₀ in our tests."], "values": {"formation_energy_eV_per_atom": -0.176, "energy_above_hull_meV_per_atom": 96, "cohesive_energy_eV_per_atom": 4.93, "band_gap_eV": 3.28, "gap_is_direct": false, "least_direct_gap_eV": 3.31, "density_g_per_cm3": 1.53, "volume_Å3_per_atom": 9.2, "magnetic_order": "none", "covalent_groups_of_non_metals_per_formula_unit": {"C12H12N10": 1, "H2O": 1}, "dimensions_of_bonding": 0, "is_polar": false, "nearest_neighbours_Å": {"H–O": 0.97, "H–N": 1.01, "C–H": 1.08, "C–N": 1.33, "C–C": 1.39}, "neighbours": {"C1, C2, C4 and C11": "3 N at 1.33 to 1.36 Å", "C3 and C7": "2 N at 1.33 to 1.34 Å (125 to 126° apart) and 1 C at 1.48 to 1.49 Å", "C5 and C8": "3 C at 1.40 to 1.49 Å", "C6, C9, C10 and C12": "1 H at 1.08 Å and 2 C at 1.39 to 1.40 Å (C–C–C 119 to 122°)", "H1, H6 and H7": "1 N at 1.01 to 1.02 Å, facing 1 N at 2.02 to 2.13 Å (N–H···N 145 to 178°)", "H2": "1 N at 1.02 Å, facing 1 O at 1.87 Å (N–H···O 170°)", "H3": "1 O at 0.97 Å, facing 1 N at 2.34 Å (O–H···N 141°)", "H4": "1 O at 0.99 Å, facing 1 N at 1.83 Å (O–H···N 171°)", "H5": "1 N at 1.01 Å, facing 1 O at 2.30 Å (N–H···O 126°)", "H8 and H14": "1 N at 1.03 Å, facing 1 N at 1.90 to 1.91 Å (N–H···N 169 to 177°)", "H9, H10, H11 and H12": "1 C at 1.08 Å", "H13": "1 N at 1.01 Å, facing 1 N at 2.42 Å (N–H···N 125°)", "O": "2 H at 0.97 and 0.99 Å (107° apart)", "N1, N2, N6, N7, N8 and N9": "2 C at 1.33 to 1.36 Å (115 to 116° apart)", "N3, N4, N5 and N10": "2 H at 1.01 to 1.03 Å (117 to 119° apart) and 1 C at 1.33 to 1.34 Å"}, "lowest_mixture_of_other_formulas": [{"formula": "C3H6N6", "space_group": "P2_1/c", "share_of_atoms": 0.54, "formation_energy_eV_per_atom": -0.23}, {"formula": "C", "share_of_atoms": 0.203}, {"formula": "NH4CH2O2N", "space_group": "Ibam", "share_of_atoms": 0.149, "formation_energy_eV_per_atom": -0.731, "structure_is_from": "the Materials Project"}, {"formula": "NH3", "space_group": "P2_13", "share_of_atoms": 0.108, "formation_energy_eV_per_atom": -0.365, "structure_is_from": "the Materials Project"}], "energy_above_that_mixture_meV_per_atom": 96}, "structure": {"cell": {"a": 8.061, "b": 9.581, "c": 10.02, "alpha": 109.6, "beta": 95.26, "gamma": 107.19}, "sites": [["C", "2i", 0.0157, 0.3399, 0.25], ["C", "2i", 0.1463, 0.3658, 0.0647], ["C", "2i", 0.1781, 0.1879, 0.159], ["C", "2i", 0.2345, 0.143, 0.6534], ["C", "2i", 0.2545, 0.0653, 0.1603], ["C", "2i", 0.2765, 0.9683, 0.0287], ["C", "2i", 0.295, 0.1362, 0.4354], ["C", "2i", 0.2989, 0.038, 0.2861], ["C", "2i", 0.3377, 0.8454, 0.0196], ["C", "2i", 0.362, 0.9144, 0.2753], ["C", "2i", 0.3882, 0.3687, 0.6276], ["C", "2i", 0.3813, 0.8181, 0.1434], ["H", "2i", 0.0802, 0.9548, 0.6955], ["H", "2i", 0.0988, 0.6672, 0.5783], ["H", "2i", 0.0951, 0.6723, 0.3277], ["H", "2i", 0.1179, 0.8395, 0.4412], ["H", "2i", 0.1259, 0.53, 0.6495], ["H", "2i", 0.1135, 0.5009, 0.9501], ["H", "2i", 0.1788, 0.1332, 0.8441], ["H", "2i", 0.2436, 0.3872, 0.8879], ["H", "2i", 0.2442, 0.9893, 0.9319], ["H", "2i", 0.3522, 0.7724, 0.9153], ["H", "2i", 0.3992, 0.8961, 0.3732], ["H", "2i", 0.432, 0.7241, 0.1383], ["H", "2i", 0.4924, 0.5821, 0.792], ["H", "2i", 0.4785, 0.4129, 0.3778], ["O", "2i", 0.068, 0.7249, 0.4193], ["N", "2i", 0.0512, 0.4182, 0.161], ["N", "2i", 0.0774, 0.2239, 0.2535], ["N", "2i", 0.0912, 0.6254, 0.6598], ["N", "2i", 0.1605, 0.0701, 0.7362], ["N", "2i", 0.1797, 0.4313, 0.9671], ["N", "2i", 0.2143, 0.251, 0.0598], ["N", "2i", 0.2175, 0.0555, 0.5118], ["N", "2i", 0.3241, 0.2988, 0.7165], ["N", "2i", 0.3802, 0.2915, 0.4853], ["N", "2i", 0.4655, 0.526, 0.6834]], "relaxed_in": "r²SCAN+rVV10", "before_relaxation": {"source": "a measured one from the Crystallography Open Database", "space_group": "P-1", "cell": {"a": 8.326, "b": 9.654, "c": 10.061, "alpha": 109.14, "beta": 95.86, "gamma": 106.72}, "sites": [["C", "2i", 0.0155, 0.3366, 0.2481], ["C", "2i", 0.1461, 0.3674, 0.0676], ["C", "2i", 0.1772, 0.19, 0.1609], ["C", "2i", 0.2322, 0.1482, 0.6532], ["C", "2i", 0.254, 0.0687, 0.1633], ["C", "2i", 0.2744, 0.9725, 0.0324], ["C", "2i", 0.2961, 0.1414, 0.438], ["C", "2i", 0.302, 0.0441, 0.2896], ["C", "2i", 0.3391, 0.8535, 0.0253], ["C", "2i", 0.3682, 0.9241, 0.2805], ["C", "2i", 0.3836, 0.3705, 0.6282], ["C", "2i", 0.3865, 0.8292, 0.1496], ["H", "2i", 0.092, 0.977, 0.6972], ["H", "2i", 0.1, 0.67, 0.5933], ["H", "2i", 0.1, 0.679, 0.339], ["H", "2i", 0.116, 0.825, 0.431], ["H", "2i", 0.123, 0.55, 0.657], ["H", "2i", 0.128, 0.501, 0.962], ["H", "2i", 0.172, 0.129, 0.829], ["H", "2i", 0.237, 0.401, 0.905], ["H", "2i", 0.243, 0.9902, 0.9443], ["H", "2i", 0.351, 0.7856, 0.9308], ["H", "2i", 0.403, 0.909, 0.3712], ["H", "2i", 0.434, 0.7486, 0.146], ["H", "2i", 0.481, 0.574, 0.777], ["H", "2i", 0.491, 0.422, 0.3695], ["O", "2i", 0.0774, 0.7273, 0.4197], ["N", "2i", 0.0492, 0.4154, 0.1597], ["N", "2i", 0.0768, 0.222, 0.2532], ["N", "2i", 0.0891, 0.6295, 0.6636], ["N", "2i", 0.1581, 0.0754, 0.7343], ["N", "2i", 0.181, 0.4359, 0.9728], ["N", "2i", 0.2146, 0.2547, 0.0637], ["N", "2i", 0.2185, 0.061, 0.5129], ["N", "2i", 0.3176, 0.302, 0.7161], ["N", "2i", 0.3788, 0.2947, 0.4868], ["N", "2i", 0.4597, 0.5258, 0.6835]]}}, "measured": ["Measured at 150 K: a = 8.326 Å, b = 9.654 Å, c = 10.061 Å, α = 109.14°, β = 95.86° and γ = 106.72° (Crystal growth and Design, 2019; COD 4517255). The relaxed volume is 4.7% smaller. In the measured cell, the relaxed fractional coordinates put every atom but H within 0.10 Å of its measured place, and every H within 0.22 Å. A measured place of H is often rough, above all where it was found with X-rays, which hardly see H and put it too near the atom that it is bonded to."], "notes_on_the_results": {"notes": ["DFT reaches this structure both by itself and after a learned potential has taken the relaxation's first steps. No distortion of lower symmetry was looked for, except any that an order of spins or orbitals brings, so the crystal may be unstable against one.", "The strongest bonds, judged by their lengths, form separate C₁₂H₁₂N₁₀ and H₂O groups, and the shortest contact between those is H–N at 1.83 Å. Between atoms other than H it is O–N at 2.81 Å.", "No moments survive from a start with parallel spins.", "The band gap is indirect, from the zone-boundary point k = (0, 0.5, 0) to a point near k = (0.15, −0.49, 0.32). At their nearest, the two edges' k-points lie 0.28 Å⁻¹ apart. The least direct gap lies at the zone-boundary point k = (0, 0.5, 0). Here k is in the reciprocal axes of the conventional cell."]}, "run_times": {"relaxation_and_ground_state": ["The learned potential PET-MAD, first guess at the structure, which DFT may not use (74 atoms): 82 s on 4 vCPUs (AMD EPYC).", "r²SCAN+rVV10 single point, 2 runs (74 atoms, 18 k-points, spin-polarised): 12 to 18 s each on 16 vCPUs.", "r²SCAN+rVV10 relaxation, 5 runs (74 atoms): from 9 s (18 k-points, 2 steps) to 77 s (60 k-points, 2 steps) on 16 vCPUs, summing to 2.8 min.", "r²SCAN+rVV10 single point with band energies, 2 runs (74 atoms, 18 k-points): 21 s (bands at 69 k-points) and 25 s (bands at 22 k-points) on 16 vCPUs.", "Together these used 71 vCPU-minutes."]}}